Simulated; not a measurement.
{"formula": "HfPdCuZn", "space_group": "F-43m", "property": "plasma frequency and Fermi velocity", "method": {"name": "r²SCAN", "program": "The DFT code and BoltzTraP2 26.3.1", "known_error": "In our tests on 28 metals, its plasma frequencies missed the measured ones by 13% in the median and were mostly too high, most of all in the magnets Fe and FeSn, at 1.7 and 2.6 times the measured."}, "notes": ["BoltzTraP2 interpolated the bands from 120 irreducible k-points. The sums over the Fermi surface are at 300 K, without spin–orbit coupling. The plasma frequency is Drude's, unscreened. All electrons are taken to have one mean free path λ, which isn't calculated. Correlations that make electrons heavier are left out."], "structure": {"cell": {"a": 6.258}, "sites": [["Hf", "4a", 0, 0, 0], ["Pd", "4c", 0.25, 0.25, 0.25], ["Cu", "4d", 0.75, 0.75, 0.75], ["Zn", "4b", 0.5, 0.5, 0.5]], "relaxed_in": "r²SCAN", "starting_structure": "a calculated one from the Open Quantum Materials Database"}, "values": {"plasma_frequency_eV": 5.18, "rms_fermi_velocity_1e5_m_per_s": 5.31, "resistivity_times_mean_free_path_1e-16_ohm_m2": 10.2}, "ground_state": {"method": "r²SCAN", "program": "dft", "energy_above_hull_meV_per_atom": 56, "magnetic_order": "none"}, "notes_on_the_results": {"notes": ["On their own k-mesh, these sums have 0.56 states per eV and atom at the Fermi level."]}, "run_times": {"this_property": ["r²SCAN single point with band energies, 3 runs (4 atoms, 9×9×9 k-mesh): from 13 s (bands at 120 k-points) to 33 s (bands at 320 k-points) on 4 vCPUs (Intel Xeon), summing to 61 s.", "BoltzTraP2, band interpolation and Boltzmann transport, 2 runs (4 atoms, 4 bands): 11 s (120 irreducible k-points) and 14 s (56 irreducible k-points) on 4 vCPUs (Intel Xeon).", "Together these used 5.7 vCPU-minutes."]}}